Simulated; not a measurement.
{"material": "amorphous Hf₆₃Ta₃₇ oxide", "family": "amorphous high-κ oxides", "design": {"base": "Ta", "second": "Hf", "second_percent": 63, "third": null, "third_percent": 0, "fourth": null, "fourth_percent": 0, "nitrogen": 0}, "nominal_atomic_percent": {"Hf": 19.78, "O": 68.6, "Ta": 11.62}, "method": "One cell of this glass, which learned potentials quenched from the melt and DFT then relaxed. One cell's values scatter about the glass's. Springs kept the hot anions from pairing. So fast a quench leaves more disorder than a real glass has, and the composition may really crystallise or unmix. VASP then calculated the cells in r²SCAN+rVV10 at one k-point, without spin. A cell counts as relaxed if no force is over 0.15 eV/Å. A learned potential proposes how the ions follow a strain or a field, and directions in which it slides are pinned. That can leave one cell's modulus a fifth too high. The moduli are Voigt's averages, an upper bound. Neighbours are counted within 1.32 times the cation's usual distance to its three nearest anions, and their means are over the cations. The mean bond length averages each kind of bond's median. The formation energy is from the elements' crystals and molecules, whose runs had their own cutoff and k-meshes, with no correction. The electrons' responses are plain r²SCAN's. The spectrum is of independent electrons on a finer mesh, with the empty bands raised by HSE06's shift. Tauc's line is fitted where α is 30,000 to 200,000 per cm, and no gap is given where it ends well below the cells' lowest transitions. The index is at 633 nm, from ε∞ in a finite field, with that spectrum's dispersion.", "check_against_measurements": {"summary": "Against measurements on dense films and bulk glasses of oxides and oxynitrides, this method's mean error, and its root-mean-square error in a change, were: density 1% low and 5% (45 cases); Young's modulus 18% low and 21% (29 cases); index 1% high and 3% (34 cases); dielectric constant κ 3% low and 37% (76 cases); Tauc gap 13% low and 23% (31 cases, and 1 with no value). Over amorphous materials of all sorts, they were 1% high and 2% for 50 bond lengths, and 1% high and 13% for 53 coordination numbers. No formation energy or thermal conductivity was compared.", "properties": {"density": {"bar": "met", "least_change_taken_as_resolved": "12%"}, "Young's modulus": {"bar": "missed, with an error in a change of 21% (23% among films), against a bar of 11% and 64% for predicting no change", "least_change_taken_as_resolved": "26%"}, "refractive index": {"bar": "missed, with an error in a change of 4.1% among films, against a bar of 3.5% and 19% for predicting no change", "least_change_taken_as_resolved": "7%"}, "dielectric constant κ": {"bar": "missed, with an error in a change of 37% (45% among films), against a bar of 15% and 90% for predicting no change", "least_change_taken_as_resolved": "57%"}, "Tauc gap": {"bar": "missed, with an error in a change of 23%, against a bar of 9% and 39% for predicting no change", "least_change_taken_as_resolved": "26%"}, "mean bond length": {"bar": "missed, with an error in a change of 2.7% among films, against a bar of 2% and 22% for predicting no change", "least_change_taken_as_resolved": "4%"}, "mean coordination number": {"bar": "missed, with an error in a change of 13% (15% among films), against a bar of 10% and 69% for predicting no change", "least_change_taken_as_resolved": "17%"}}}, "atoms_in_the_cell": {"Hf": 20, "O": 70, "Ta": 12}, "density_g_per_cm3": 9.319, "youngs_modulus_gpa": 177.904, "mean_coordination": 6.5, "mean_bond_length_angstrom": 2.071, "formation_energy_ev_per_atom": -3.481, "static_dielectric_constant": 21.429, "refractive_index": 2.17, "tauc_gap_ev": 4.632, "bulk_modulus_gpa": 158.056, "shear_modulus_gpa": 67.778, "electronic_dielectric_constant": 4.543, "hse06_gap_between_levels_at_gamma_ev": 4.516, "failures": [], "structure_from_the_learned_potential": {"cubic_cell_side_angstrom": 10.741, "positions_angstrom": {"Hf": [[5.026, 9.379, 4.943], [7.578, 0.751, 6.949], [0.515, 6.191, 7.805], [5.871, 0.615, 9.934], [8.956, 2.307, 9.652], [2.876, 8.829, 9.394], [0.414, 3.876, 2.896], [9.937, 3.348, 6.582], [4.982, 2.134, 4.152], [7.79, 8.334, 6.589], [4.537, 9.724, 1.574], [5.28, 6.683, 7.596], [3.685, 4.08, 8.814], [1.318, 1.124, 8.984], [10.151, 9.01, 8.933], [7.586, 8.106, 1.073], [8.338, 5.959, 9.209], [7.399, 3.872, 1.407], [3.983, 1.353, 7.162], [7.269, 0.642, 2.25]], "O": [[3.228, 4.475, 0.181], [10.381, 5.983, 10.114], [8.064, 2.808, 7.535], [9.657, 4.907, 7.853], [8.956, 0.998, 3.203], [10.539, 2.266, 8.232], [7.748, 0.842, 9.115], [5.924, 7.76, 3.932], [5.44, 4.152, 1.004], [1.338, 0.225, 4.783], [5.716, 8.301, 6.476], [3.57, 6.39, 4.855], [10.661, 9.793, 2.112], [3.089, 9.121, 5.708], [7.062, 10.049, 5.594], [5.012, 1.077, 1.071], [5.651, 0.467, 7.881], [3.232, 7.134, 0.01], [1.08, 10.066, 10.152], [7.079, 6.17, 0.32], [1.451, 6.702, 1.755], [2.108, 4.827, 3.702], [3.604, 2.573, 2.698], [1.076, 7.779, 9.109], [8.898, 8.404, 10.392], [8.7, 7.382, 4.917], [6.933, 4.977, 8.035], [0.814, 4.187, 0.974], [8.108, 9.366, 2.699], [7.706, 1.938, 0.675], [8.667, 9.787, 7.631], [3.733, 5.203, 7.061], [9.946, 9.703, 4.929], [0.977, 8.111, 3.947], [6.763, 10.056, 0.682], [4.171, 5.995, 2.422], [2.946, 0.029, 8.3], [9.035, 7.068, 2.385], [5.544, 10.581, 3.206], [6.249, 5.866, 5.844], [10.542, 5.504, 4.067], [6.552, 2.463, 2.887], [4.458, 9.828, 10.253], [0.631, 10.106, 7.497], [5.082, 3.152, 7.435], [9.488, 7.381, 7.91], [1.099, 4.607, 6.429], [1.897, 5.189, 8.978], [9.4, 1.338, 5.983], [0.936, 7.495, 6.385], [8.374, 4.1, 10.305], [2.265, 1.782, 0.106], [0.63, 1.763, 2.538], [2.622, 10.41, 1.626], [9.124, 4.164, 2.537], [6.933, 5.335, 3.033], [4.424, 0.563, 5.368], [3.591, 8.537, 3.076], [4.723, 2.414, 9.778], [0.104, 2.882, 4.735], [5.492, 7.876, 1.114], [3.737, 7.814, 8.07], [5.072, 4.098, 4.754], [3.175, 2.698, 5.529], [4.928, 5.658, 9.398], [2.516, 2.544, 8.123], [10.46, 1.299, 10.592], [8.386, 4.361, 5.398], [7.047, 7.422, 8.361], [6.575, 2.106, 5.622]], "Ta": [[6.608, 3.899, 6.504], [2.767, 4.508, 5.514], [3.845, 2.662, 0.863], [2.465, 7.053, 3.295], [0.969, 0.383, 1.213], [5.403, 6.0, 4.008], [4.862, 6.093, 0.523], [10.396, 1.012, 4.385], [1.353, 5.713, 0.059], [8.748, 5.648, 3.974], [1.268, 9.277, 5.823], [9.752, 8.629, 3.361]]}}, "structure_relaxed_by_dft": {"cubic_cell_side_angstrom": 10.693, "positions_angstrom": {"Hf": [[5.003, 9.329, 4.904], [7.556, 0.733, 6.906], [0.504, 6.157, 7.762], [5.866, 0.6, 9.887], [8.906, 2.308, 9.592], [2.845, 8.808, 9.353], [0.437, 3.857, 2.877], [9.903, 3.341, 6.54], [4.962, 2.101, 4.139], [7.751, 8.277, 6.558], [4.517, 9.682, 1.57], [5.245, 6.663, 7.563], [3.667, 4.057, 8.778], [1.301, 1.128, 8.933], [10.085, 8.978, 8.895], [7.534, 8.057, 1.086], [8.303, 5.947, 9.182], [7.364, 3.859, 1.4], [3.976, 1.34, 7.14], [7.23, 0.645, 2.225]], "O": [[3.212, 4.467, 0.182], [10.326, 5.967, 10.056], [8.017, 2.792, 7.514], [9.598, 4.883, 7.815], [8.918, 1.033, 3.158], [10.486, 2.263, 8.189], [7.747, 0.801, 9.065], [5.947, 7.731, 3.887], [5.401, 4.113, 0.996], [1.354, 0.223, 4.737], [5.673, 8.271, 6.445], [3.567, 6.375, 4.857], [10.604, 9.767, 2.127], [3.073, 9.075, 5.697], [7.043, 9.988, 5.55], [5.003, 1.06, 1.073], [5.642, 0.453, 7.844], [3.188, 7.102, 0.009], [1.05, 10.016, 10.105], [7.026, 6.114, 0.341], [1.436, 6.703, 1.756], [2.122, 4.817, 3.682], [3.572, 2.546, 2.696], [1.057, 7.745, 9.061], [8.831, 8.321, 10.339], [8.68, 7.349, 4.885], [6.896, 4.965, 8.012], [0.825, 4.186, 0.966], [8.069, 9.338, 2.688], [7.625, 1.928, 0.63], [8.638, 9.734, 7.58], [3.729, 5.178, 7.025], [9.887, 9.679, 4.92], [0.972, 8.108, 3.93], [6.736, 9.997, 0.678], [4.144, 5.967, 2.42], [2.937, 0.025, 8.277], [8.969, 7.02, 2.372], [5.521, 10.557, 3.199], [6.254, 5.854, 5.814], [10.519, 5.496, 4.042], [6.525, 2.466, 2.871], [4.45, 9.771, 10.203], [0.625, 10.083, 7.475], [5.063, 3.141, 7.417], [9.426, 7.344, 7.865], [1.099, 4.575, 6.405], [1.895, 5.174, 8.928], [9.356, 1.35, 5.946], [0.909, 7.461, 6.343], [8.351, 4.094, 10.27], [2.253, 1.767, 0.111], [0.645, 1.763, 2.529], [2.607, 10.323, 1.584], [9.096, 4.136, 2.529], [6.897, 5.292, 3.015], [4.416, 0.538, 5.359], [3.601, 8.51, 3.098], [4.699, 2.383, 9.727], [0.127, 2.877, 4.71], [5.454, 7.837, 1.106], [3.692, 7.767, 8.04], [5.034, 4.085, 4.735], [3.169, 2.656, 5.507], [4.908, 5.635, 9.354], [2.5, 2.536, 8.085], [10.401, 1.298, 10.545], [8.349, 4.317, 5.368], [6.995, 7.411, 8.347], [6.542, 2.089, 5.596]], "Ta": [[6.588, 3.883, 6.482], [2.776, 4.475, 5.491], [3.835, 2.645, 0.863], [2.445, 7.029, 3.3], [0.954, 0.381, 1.197], [5.38, 5.979, 3.996], [4.834, 6.054, 0.525], [10.357, 1.009, 4.345], [1.358, 5.723, 0.047], [8.714, 5.599, 3.939], [1.255, 9.247, 5.8], [9.686, 8.577, 3.37]]}}, "run_times": ["melt and quench on the learned potential PET-MAD-S 1.6 (with VASP's single points, to correct its pressure), 3 runs (102 atoms): 7,140 to 12,522 s each on 4 vCPUs (AMD EPYC).", "r²SCAN+rVV10 relaxation in VASP, 6 runs (102 atoms): 361 to 688 s each on 16 vCPUs (AMD EPYC, Intel Xeon).", "r²SCAN response to a field in VASP, 4 runs (102 atoms): 1,152 to 4,706 s each on 16 vCPUs (AMD EPYC, Intel Xeon).", "r²SCAN+rVV10 force constants in VASP, 4 runs (102 atoms): 491 to 785 s each on 16 vCPUs (AMD EPYC, Intel Xeon).", "r²SCAN+rVV10 elastic constants in VASP, 6 runs (102 atoms): 1,075 to 1,514 s each on 16 vCPUs (AMD EPYC, Intel Xeon).", "HSE06 levels in VASP, 4 runs (102 atoms): 180 to 518 s each on 16 vCPUs (AMD EPYC, Intel Xeon).", "r²SCAN optical spectrum in VASP, 4 runs (102 atoms): 458 to 1,130 s each on 16 vCPUs (AMD EPYC, Intel Xeon).", "melt and quench on the learned potential PET-MAD-S 1.6, 3 runs (102 atoms): 5,418 to 5,987 s each on 4 vCPUs (Intel Xeon)."]}